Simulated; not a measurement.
{"formula": "CrVAsO6", "space_group": "P4_2nm", "property": "orbital make-up of the electronic states", "method": {"name": "r²SCAN+U (U = 1 eV on Cr and 1 eV on V), with Löwdin's projections of the states", "program": "our DFT code", "known_error": "In our tests on eleven compounds of Cr to Ni, VASP's U, which acts on other orbitals than our DFT code's, gave the d states 1 to 9 points more of the valence edge, in one made the lowest empty state another band's, and moved the d states' centre up by up to 0.4 eV and the anion's p down by up to 0.6 in the five where those were compared, while another choice of orbitals often changes a share by 10 to 60% of itself."}, "notes": ["Our DFT code projects the states on free atoms' orbitals, made orthogonal by Löwdin's method, and our own script averages over energy, so counts and shares are approximate.", "A shell's centre is the mean energy of the middle 80% of its filled states, over all its element's atoms, and its marks are the means around their 10% and 90% points. Its count includes its share of the bonds, so a formally empty shell has one too.", "What a shell has below the lowest energy that is counted, as in the 2s bands of N, O and F, is left out, so its count can be short.", "Energies are from the valence-band top, and states are counted down to −12 eV, or −17 for As 4s. A shell may have gaps between its marks, so its centre is a mean and needn't be a level. Weight in a distant band can pull a mark far out, and the centre too.", "The U lowers the filled states of the shell that it acts on and raises the empty ones, so these figures depend on its size.", "The shares of the highest filled and the lowest empty state are means over any states that are degenerate with them. Those within 0.3 eV can differ, since a flatter band nearby can outweigh that state.", "The rest of the states lies in shells that aren't named, such as most elements' outer s, or in no orbital, as between the atoms. Most metals' empty p shells aren't projected on, so their neighbours' counts and shares take in part of that weight.", "The remaining notes are on the crystal's structure and ground state.", "In our tests on oxides, the gap in r²SCAN with a U missed measured ones by 0.5 eV on average, and was about as often too wide as too narrow.", "r²SCAN+U can choose the wrong magnetic order, or give one to a crystal that really has none."], "caution": "The crystal's structure or ground state is in some doubt; see the notes after the results.", "values": {"filled_shells": {"Cr 3d": {"electrons_per_atom": 4.0, "centre_eV": -2.44, "lower_mark_eV": -5.8, "upper_mark_eV": -0.3}, "V 3d": {"electrons_per_atom": 2.9, "centre_eV": -3.25, "lower_mark_eV": -6.7, "upper_mark_eV": -0.4}, "As 4s": {"electrons_per_atom": 0.7, "centre_eV": -10.49, "lower_mark_eV": -10.8, "upper_mark_eV": -6.4}, "As 4p": {"electrons_per_atom": 1.1, "centre_eV": -6.75, "lower_mark_eV": -7.6, "upper_mark_eV": -4.1}, "O 2p": {"electrons_per_atom": 4.9, "centre_eV": -3.88, "lower_mark_eV": -7.1, "upper_mark_eV": -1.5}}, "shares_within_0.3_eV_of_the_valence_band_top_percent": {"Cr 3d": 41, "O 2p": 40, "V 3d": 16, "the rest": 2}, "shares_within_0.3_eV_of_the_conduction_band_bottom_percent": {"V 3d": 72, "O 2p": 21, "Cr 3d": 4, "As 4p": 1, "As 4s": 1, "the rest": 2}, "shares_of_the_highest_filled_state_percent": {"O 2p": 49, "Cr 3d": 48, "V 3d": 2, "the rest": 1}, "shares_of_the_lowest_empty_state_percent": {"V 3d": 79, "O 2p": 15, "Cr 3d": 3, "As 4p": 2, "the rest": 2}}, "structure": {"cell": {"a": 4.441, "c": 8.74}, "sites": [["Cr", "2a", 0, 0, 0], ["V", "2a", 0, 0, 0.3309], ["As", "2a", 0, 0, 0.6642], ["O", "4c", 0.1883, 0.1883, 0.503], ["O", "4c", 0.1944, 0.1944, 0.8217], ["O", "4c", 0.2077, 0.2077, 0.1662]], "relaxed_in": "r²SCAN+U (U = 1 eV on Cr and 1 eV on V)", "starting_structure": "a calculated one from the Alexandria database"}, "ground_state": {"method": "r²SCAN+U", "program": "our DFT code", "energy_above_hull_meV_per_atom": 0, "magnetic_order": "antiferromagnetic"}, "notes_on_the_results": {"notes": ["The remaining notes are on the crystal's structure and ground state.", "The electrons with a U may settle in several states, and this is the lowest that a search found in this cell."]}, "run_times": {"this_property": ["Our DFT code, r²SCAN+U single point with density of states (18 atoms, 108 k-points, 1,183-point k-mesh for the density of states, spin-polarised): 70 s on 16 vCPUs (AMD EPYC)."]}}